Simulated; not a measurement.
{"formula": "Cs2HgP2S6", "space_group": "R-3m", "property": "relaxed structure and formation energy", "method": {"name": "r²SCAN+rVV10", "program": "dft"}, "notes": ["DFT took every step of the relaxation. No distortion of lower symmetry was looked for, except any that an order of spins or orbitals brings, so the crystal may be unstable against one.", "The values with spin–orbit coupling rest on a further run, with no atom moved. All the others leave it out.", "The hull is built from a list of measured and predicted phases of these elements, in the same method. Most of those were relaxed by a learned potential and then loosely by DFT, which in a few left the potential's cell as it was.", "The states at the Fermi level are averaged over about 0.1 eV.", "Our list of phases has no other structure of this formula, so none was compared."], "caution": "Some of these results are doubtful; see the notes after them.", "values": {"formation_energy_eV_per_atom": -0.679, "energy_above_hull_meV_per_atom": 94, "cohesive_energy_eV_per_atom": 3.21, "band_gap_eV": 0.0, "states_at_fermi_level_per_eV_per_atom": 0.1, "unenhanced_sommerfeld_coefficient_mJ_per_K2_per_mol_of_atoms": 0.24, "density_g_per_cm3": 4.12, "volume_Å3_per_atom": 26.4, "magnetic_order": "none", "formation_energy_with_spin_orbit_eV_per_atom": -0.677, "band_gap_with_spin_orbit_eV": 0.0, "states_at_fermi_level_with_spin_orbit_per_eV_per_atom": 0.1, "dimensions_of_bonding": 3, "is_polar": false, "nearest_neighbours_Å": {"P–S": 2.02, "Hg–S": 2.77, "Cs–S": 3.51}, "neighbours": {"Cs": "12 S (6 at 3.51, 3 at 3.77 and 3 at 4.15 Å) and 4 P (1 at 4.01 and 3 at 4.08 Å)", "Hg": "6 S at 2.77 Å [HgS₆ octahedron, angles 81 to 99°]", "P": "3 S at 2.02 Å, 1 P at 2.38 Å and 4 Cs (1 at 4.01 and 3 at 4.08 Å)", "S": "1 P at 2.02 Å, 1 Hg at 2.77 Å (P–S–Hg 149°) and 4 Cs (2 at 3.51, 1 at 3.77 and 1 at 4.15 Å)"}, "lowest_mixture_of_other_formulas": [{"formula": "Cs2P2S6", "space_group": "Immm", "share_of_atoms": 0.909, "formation_energy_eV_per_atom": -0.851, "structure_is_from": "the Materials Project"}, {"formula": "Hg", "share_of_atoms": 0.091}], "energy_above_that_mixture_meV_per_atom": 94}, "structure": {"cell": {"a": 7.026, "c": 20.383}, "sites": [["Cs", "6c", 0, 0, 0.2448], ["Hg", "3a", 0, 0, 0], ["P", "6c", 0, 0, 0.4415], ["S", "18h", 0.1633, 0.8367, 0.5766]], "relaxed_in": "r²SCAN+rVV10", "before_relaxation": {"source": "a calculated one from the Alexandria database", "space_group": "R-3m", "cell": {"a": 7.315, "c": 30.481}, "sites": [["Cs", "6c", 0, 0, 0.2181], ["Hg", "3a", 0, 0, 0], ["P", "6c", 0, 0, 0.4352], ["S", "18h", 0.1547, 0.8453, 0.5658]]}}, "notes_on_the_results": {"notes": ["The crystal's relaxation moved far from the starting structure.", "Through its 6 S, Hg shares corners with 6 P. Through its 3 S, P shares corners with 3 Hg. That count leaves out Cs.", "The crystal's strongest bonds, judged by their lengths, formed layers before its relaxation, and now form a three-dimensional network. A bond that joins them, Hg–S, has shortened from 3.82 to 2.77 Å.", "Started from a learned potential's guess instead, DFT relaxes the crystal into another form, which isn't clearly lower.", "The formation energy is relative to bcc Cs, solid Hg, black P (measured enthalpies usually start from red P or else from white P, which lies higher) and orthorhombic S₈.", "No lower state came from starting with parallel spins.", "It has no gap, as the valence and conduction bands overlap, by at least 0.24 eV.", "With spin–orbit coupling it has no gap, as the valence and conduction bands overlap by at least 0.24 eV. Without it there is none, as they overlap by at least 0.24 eV. The two overlaps come from different k-points, so a change in them needn't all be the coupling's."], "on_the_method": {"known_error": "On compounds with a large volume per atom in our tests, it missed measured formation enthalpies by 0.06 eV per atom and volumes by 1.7% on average. Its competing phases and elements may have used any of our builds. Put on one zero, their energies agreed within 0.13 meV per atom in nine of ten, but about one magnetic run in fifty ended in another state."}}, "run_times": {"relaxation_and_ground_state": ["The learned potential PET-MAD, first guess at the structure, which DFT may not use (11 atoms): 9 s on 4 vCPUs (AMD EPYC).", "r²SCAN+rVV10 single point, 6 runs (11 atoms): from 8 s (5×5×5 k-mesh, light settings) to 22 s (5×5×5 k-mesh, spin-polarised, light settings) on 4 vCPUs (Intel Xeon), summing to 78 s.", "r²SCAN+rVV10 single point (11 atoms, 7×7×7 k-mesh): 22 s on 16 vCPUs (Intel Xeon).", "r²SCAN+rVV10 relaxation, 3 runs (11 atoms): from 11 s (50 k-points, 3 steps) to 46 s (25 k-points, 12 steps) on 4 vCPUs (Intel Xeon), summing to 96 s.", "r²SCAN+rVV10 relaxation, 4 runs (11 atoms): from 3 s (4×4×4 k-mesh, 2 steps) to 14 s (4×4×4 k-mesh, 8 steps) on 16 vCPUs, summing to 33 s.", "r²SCAN+rVV10 single point with band energies, 3 runs (11 atoms, 196 k-points): from 7 s (bands at 15 k-points) to 14 s (bands at 294 k-points) on 16 vCPUs (Intel Xeon), summing to 31 s.", "r²SCAN+rVV10 single point with band energies (11 atoms, 196 k-points, bands at 14 k-points): 13 s on 4 vCPUs (Intel Xeon).", "r²SCAN+rVV10 single point with density of states (11 atoms, 4×4×4 k-mesh, 8×8×8 k-mesh for the density of states): 8 s on 16 vCPUs (Intel Xeon).", "r²SCAN+rVV10+SOC single point with density of states (11 atoms, 4×4×4 k-mesh, 8×8×8 k-mesh for the density of states): 18 s on 16 vCPUs (Intel Xeon).", "r²SCAN+rVV10+SOC single point with band energies (11 atoms, 4×4×4 k-mesh, bands at 9 k-points): 12 s on 16 vCPUs (Intel Xeon).", "Together these used 46 vCPU-minutes."]}}